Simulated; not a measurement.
{"formula": "PtO2", "space_group": "Pnnm", "property": "surface energy and band edges", "of": {"face": "(0 1 0)", "termination": "O, with Pt at 0.64 Å beneath it as cut"}, "method": {"name": "r²SCAN on a slab, with HSE06 for the band edges that are marked so", "program": "dft", "known_error": "In our tests on ten faces, ionisation energies were on average 0.4 eV off in HSE06 and 0.8 in r²SCAN, and up to 1.1 and 1.7 too low (MgO), and seven faces' affinities 0.3 and 0.4 eV off on average, and up to 0.9 and 1.2; the surface energy is untested."}, "notes": ["The band edges given are the crystal's own.", "The surface stress is rough: in our test on one face of a metal, it went from 0.8 to 1.9 N/m with the mesh and the thickness.", "The cut breaks 14.0 Pt–O (2.00 Å) bonds per nm², for the two new faces together.", "The slab is bare and stoichiometric. A learned potential (PET-OMat) chose its cut and starting positions, from which r²SCAN relaxed it, with its middle held. A reconstruction may have been missed.", "The values leave out spin–orbit coupling.", "The remaining notes are on the crystal's structure and ground state.", "The measured crystal that matches it was made under high pressure, and may be only metastable at normal pressure."], "caution": "Some of these results are doubtful; see the notes after them.", "values": {"surface_energy_J_per_m2": 1.96, "ionisation_energy_eV": 7.2, "electron_affinity_eV": 6.37, "ionisation_energy_hse06_eV": 8.27, "electron_affinity_hse06_eV": 6.22, "work_function_eV": 6.88, "gap_at_face_eV": 0.0, "tensile_surface_stress_averaged_over_directions_N_per_m": 1.7, "outer_atoms_move_out_from_slab_middle_A": {"O": 0.29}}, "structure": {"cell": {"a": 4.53, "b": 4.51, "c": 3.147}, "sites": [["Pt", "2a", 0, 0, 0], ["O", "4g", 0.2621, 0.3578, 0]], "relaxed_in": "r²SCAN", "starting_structure": "a measured one from the Crystallography Open Database", "slab": {"atoms": 30, "thickness_A": 22.6, "surface_cell": {"a": 3.15, "b": 4.53, "gamma": 90.0}}}, "ground_state": {"method": "r²SCAN", "program": "dft", "energy_above_hull_meV_per_atom": 0, "magnetic_order": "none"}, "notes_on_the_results": {"notes": ["The face has states of its own at the Fermi level. Moments or a larger reconstruction could open a gap and lower the energy.", "HSE06 was run on a mesh that is coarse for a slab with no gap, so its band edges are less sure.", "The remaining notes are on the crystal's structure and ground state.", "In our tests on compounds of Rh, Ir, Pd, Pt or Au with oxygen or a halogen, so narrow a gap in r²SCAN was typically 45 to 65% narrower than HSE06's, which may itself be too wide."]}, "run_times": {"this_property": ["The learned potential PET-OMat, first guess at the structure, which DFT may not use (6 atoms): 8 s on 4 vCPUs (AMD EPYC).", "The learned potential PET-OMat, screening and relaxations of candidate slabs, 3 runs (at most 128 atoms): from 46 s (1 face) to 2.5 min (13 faces) on 16 vCPUs, summing to 4.0 min.", "r²SCAN relaxation in a fixed cell, 7 runs (cell with vacuum): from 11 s (18 atoms, 35 k-points, 6 steps) to 46 s (42 atoms, 72 k-points, 4 steps) on 16 vCPUs (AMD EPYC), summing to 2.8 min.", "r²SCAN single point, 5 runs: from 10 s (6 atoms, 3,402 k-points) to 61 s (42 atoms, 162 k-points, cell with vacuum) on 16 vCPUs (AMD EPYC), summing to 2.3 min.", "r²SCAN single point, 7 runs: from 8 s (6 atoms, 504 k-points) to 31 s (18 atoms, 63 k-points, cell with vacuum) on 4 vCPUs (AMD EPYC), summing to 2.4 min.", "HSE06 single point with band energies (6 atoms, 250 k-points, bands at 10 k-points): 14 s on 16 vCPUs (AMD EPYC).", "r²SCAN single point with band energies, 2 runs (6 atoms, bands at 1 k-point): 6 s (250 k-points) and 7 s (441 k-points) on 4 vCPUs (AMD EPYC).", "r²SCAN single point with band energies, 2 runs (30 atoms, 63 k-points, bands at 37 k-points, cell with vacuum): 37 to 38 s each on 16 vCPUs (AMD EPYC).", "HSE06 single point, 3 runs (cell with vacuum): from 2.1 min (18 atoms, 24 k-points) to 6.8 min (30 atoms, 28 k-points) on 16 vCPUs (AMD EPYC), summing to 13 min.", "Together these used 6.4 vCPU-hours.", "These runs were for 3 cuts of its faces together."]}}